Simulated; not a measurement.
{"formula": "Ce5O9", "space_group": "P-1", "property": "a calculation that gave no result", "of": {"calculation": "relaxation and ground state"}, "method": {"name": "r²SCAN+U (U = 1 eV on Ce)", "program": "dft"}, "structure": {"cell": {"a": 6.774, "b": 7.808, "c": 8.731, "alpha": 76.9, "beta": 74.64, "gamma": 73.3}, "sites": [["Ce", "2i", 0.022, 0.2453, 0.4805], ["Ce", "2i", 0.2046, 0.066, 0.0843], ["Ce", "2i", 0.2102, 0.5374, 0.087], ["Ce", "2i", 0.37, 0.3593, 0.6891], ["Ce", "2i", 0.3964, 0.8544, 0.701], ["O", "2i", 0.0135, 0.4326, 0.6598], ["O", "2i", 0.0225, 0.9749, 0.6665], ["O", "2i", 0.1399, 0.3536, 0.946], ["O", "2i", 0.177, 0.8405, 0.9657], ["O", "2i", 0.2623, 0.2486, 0.2364], ["O", "2i", 0.3271, 0.6589, 0.5315], ["O", "2i", 0.351, 0.1522, 0.5399], ["O", "2i", 0.4678, 0.5239, 0.8351], ["O", "2i", 0.4726, 0.0769, 0.8385]], "relaxed_in": null, "starting_structure": "a calculated one from the Alexandria database"}, "notes_on_the_results": {"notes": ["It was stopped before it finished."]}, "run_times": {"relaxation_and_ground_state": ["The learned potential PET-MAD, first guess at the structure, which DFT may not use (28 atoms): 12 s on 4 vCPUs (Intel Xeon).", "r²SCAN+U single point, with its SCF unconverged, 32 runs (spin-polarised): from 3.8 min (28 atoms, 24 k-points) to 37 min (28 atoms, 240 k-points) on 16 vCPUs (Intel Xeon), summing to 9.1 h.", "r²SCAN+U single point, 19 runs (28 atoms): from 3.8 min (80 k-points, light settings) to 56 min (80 k-points, spin-polarised, light settings) on 16 vCPUs (Intel Xeon), summing to 6.9 h.", "r²SCAN+U single point, 19 runs (spin-polarised): from 15 min (28 atoms, 80 k-points, light settings) to 99 min (56 atoms, 40 k-points, light settings) on 32 vCPUs (Intel Xeon), summing to 16 h.", "r²SCAN+U search for the lowest filling of the orbitals (28 atoms, 8 k-points, spin-polarised, light settings): 36 min on 4 vCPUs (Intel Xeon).", "r²SCAN+U relaxation, with its SCF unconverged (28 atoms, 100 k-points, spin-polarised, 2 steps): 33 min on 16 vCPUs (Intel Xeon).", "r²SCAN+U relaxation (28 atoms, 100 k-points, spin-polarised, 19 steps): 3.6 h on 32 vCPUs (Intel Xeon).", "Together these used 894 vCPU-hours."]}}